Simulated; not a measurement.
{"property": "charge levels of a point defect", "host": "zircon, ZrSiO₄", "formula": "ZrSiO4", "space_group": "I4_1/amd", "defect": "La on a site of Zr", "symbol": "La_Zr", "method": "The defects' values and the gaps are calculated by DFT, and not measured. The main ones are the hybrid HSE06's, with PBE0's and r²SCAN's beside them where those were obtained. The program is the DFT code, a plane-wave PAW code, at 420 eV, with one mean-value k-point in each supercell. In every functional the cell is held at r²SCAN's lattice, and the host's sites and the distances between them are r²SCAN's. At each charge r²SCAN relaxed many starts in the small cell (sites, bonds made or broken, spins and random moves), and the best of those in the main cell. HSE06 then relaxed the best few at the charges that might be stable, with further starts where a carrier might settle on one atom. PBE0, whose gap is wider, relaxed HSE06's lowest states again. Charged cells have Kumagai and Oba's correction (Phys. Rev. B 89, 195205), by our own code, with the static permittivity. Band edges are the perfect crystal's in the same functional, a hybrid's from a coarse mesh plus r²SCAN's change to a fine one, and they aren't shifted to the measured gap. As a check of the size, r²SCAN's lowest structures were relaxed again in the large cell. There is no spin–orbit coupling, dispersion term or vibrational energy. Each run's spin is collinear and fixed. Open shells with no net spin were tried only on dangling bonds in a covalent crystal, or where some moments had turned over by themselves. Holes on separate anions were mostly tried only with parallel spins, so their net spin is undecided.", "known_error": "Against 60 measured levels of pairs, most of them in Si and none a deep one in an oxide, this method's HSE06 missed by 0.09 eV on average and by at most 0.42, so close levels or spins may be in the wrong order, and 14 of the 60 came out metastable or at or beyond a band's edge. Against 18 measured binding energies HSE06 missed by 0.21 eV on average and by at most 0.74, nearly always binding too strongly. Other functionals' values weren't checked against measurements. Levels in wide-gap oxides and nitrides are probably less sure, since they move with the share of exact exchange. The large cell moved about 95% of r²SCAN's levels and bindings by 0.09 eV or less, though it tends to move a layered host's further. Searching 61 defects again, with three times the random moves, found a lower state in HSE06 for 5 of them, by 0.2 to 0.5 eV, and at 7 of 183 stable charges.", "definitions": "Each charge has the lowest sites, shape and spin that were found for it, so a level may join states on unlike sites. Levels are thermodynamic. Stable charges, structures and unlabelled values are HSE06's. A level at or just beyond an edge is of a localised state, and may lie inside the real gap, above all where HSE06's is too narrow. Another functional's values are for the same charges, from its own valence band, and may lie outside its own gap. They're left out where no such state was obtained in it, or its lowest isn't counted. A state isn't counted if a carrier has over 30% of its weight spread on the far half of the atoms, so shallow, hydrogen-like levels are missing, and such a donor or acceptor shows as charged across the gap. Nor is one in which the host breaks down at an extreme charge, by joining its anions with more holes than the parts bring or by further atoms leaving their sites, though most that have a milder charge's shape do count, as do most pairs with v_O at +2. Such states weren't searched in full. A state's energy is its cell's less the perfect cell's, with its electrons exchanged at the valence band's top and no reservoir for its atoms. Its nearest atoms are in Å from its middle. An atom's moment is the spin in its share of the cell, which can be a neighbour's dangling bond's. A small v is a vacancy.", "notes_with_values_in_HSE06_unless_they_name_another_method": ["Some of these results are doubtful; see the notes after them."], "band_gap_eV": {"HSE06": 6.45, "PBE0": 7.23, "r2SCAN": 5.24}, "stable_charges_in_HSE06": [1, 0, -1], "charge_transition_levels": [{"transition": "(+1/0)", "above_valence_band_eV": {"HSE06": 0.15, "PBE0": 0.52, "r2SCAN": -0.11}, "below_conduction_band_in_HSE06_eV": 6.31}, {"transition": "(0/-1)", "above_valence_band_eV": {"HSE06": 0.48, "PBE0": 0.86, "r2SCAN": 0.1}, "below_conduction_band_in_HSE06_eV": 5.97}], "states": [{"method": "HSE06", "charge": 2, "stable_for_fermi_levels_eV": null, "net_spin_μB": 3, "structure": "One La lies on an 8-fold site of Zr, with 8 O at 2.29 to 2.65 Å. Its largest moments, in μB, are 0.54 on O, 0.47 on O, 0.44 on O, 0.36 on O, 0.18 on O and 0.17 on O.", "energy_eV": {"HSE06": -2064.058}, "of_which_Kumagai_Oba_correction_eV": 0.472}, {"method": "HSE06", "charge": 1, "stable_for_fermi_levels_eV": [0.0, 0.15], "net_spin_μB": 2, "structure": "One La lies on an 8-fold site of Zr, with 8 O at 2.30 to 2.60 Å. Its largest moments, in μB, are 0.55 on O, 0.52 on O, 0.35 on O and 0.34 on O.", "energy_eV": {"HSE06": -2064.211}, "of_which_Kumagai_Oba_correction_eV": 0.133, "nearest_atoms": ["La 0.00 0.00 0.00", "O -2.27 0.06 -0.37", "O 2.29 0.06 -0.35", "O 0.04 2.29 0.41", "O -1.23 0.03 2.09", "O 0.00 -1.21 -2.10", "O 0.03 -2.42 0.34", "O 0.01 1.34 -2.05", "O 1.35 -0.10 2.22", "O 3.19 -1.11 3.41", "O -0.24 -4.79 0.80", "O -1.16 -6.52 1.94"], "next_state_found": {"method": "HSE06", "higher_by_eV": {"HSE06": 0.04}, "net_spin_μB": 2, "structure": "One La lies on an 8-fold site of Zr, with 8 O at 2.30 to 2.46 Å. Its largest moments, in μB, are 0.55 on O, 0.34 on O, 0.17 on O, 0.16 on O, 0.16 on O and 0.15 on O."}}, {"method": "HSE06", "charge": 0, "stable_for_fermi_levels_eV": [0.15, 0.48], "net_spin_μB": 1, "structure": "One La lies on an 8-fold site of Zr, with 8 O at 2.32 to 2.48 Å. Its largest moments, in μB, are 0.56 on O and 0.33 on O.", "energy_eV": {"HSE06": -2064.065}, "of_which_Kumagai_Oba_correction_eV": 0, "nearest_atoms": ["La 0.00 0.00 0.00", "O -2.28 0.05 -0.39", "O 2.28 0.04 -0.40", "O 0.01 2.31 0.37", "O 1.29 0.02 2.08", "O -1.28 0.01 2.08", "O 0.03 -2.44 0.31", "O 0.00 -1.23 -2.13", "O 0.01 1.33 -2.09", "O -0.24 -4.80 0.78", "O -1.17 -6.53 1.91"], "next_state_found": {"method": "HSE06", "higher_by_eV": {"HSE06": 0.14}, "net_spin_μB": 1, "structure": "One La lies on an 8-fold site of Zr, with 8 O at 2.31 to 2.60 Å. Its largest moments, in μB, are 0.60 on O and 0.25 on O."}}, {"method": "HSE06", "charge": -1, "stable_for_fermi_levels_eV": [0.48, 6.45], "net_spin_μB": 0, "structure": "One La lies on an 8-fold site of Zr, with 8 O at 2.33 to 2.46 Å.", "energy_eV": {"HSE06": -2063.584}, "of_which_Kumagai_Oba_correction_eV": 0.076, "nearest_atoms": ["La 0.00 0.00 0.00", "O 2.30 -0.01 -0.37", "O -0.01 -2.30 0.37", "O 0.01 2.30 0.37", "O -2.30 0.01 -0.37", "O 0.00 -1.29 -2.10", "O 0.00 1.29 -2.10", "O 1.29 0.00 2.10", "O -1.29 0.00 2.10"]}], "search": {"charges_tried": [-3, -2, -1, 0, 1, 2], "r2SCAN_relaxations_in_the_small_cell": 286, "r2SCAN_relaxations_in_the_main_cell": 20, "HSE06_relaxations": 25}, "host_crystal": {"lattice": "relaxed in r²SCAN", "primitive_cell_Å": ["3.3118 3.3118 2.9941", "-3.3118 -3.3118 2.9941", "3.3118 -3.3118 -2.9941"], "atoms_Å": ["Zr 0.0000 -1.6559 0.7485", "Zr 3.3118 -1.6559 2.2456", "Si 3.3118 -1.6559 -0.7485", "Si 0.0000 -1.6559 3.7426", "O 3.3118 -2.8747 -1.8211", "O 0.0000 -0.4371 4.8152", "O 1.2188 -1.6559 2.6700", "O 2.0930 -1.6559 0.3241", "O 0.0000 -3.7489 1.1729", "O 3.3118 0.4371 1.8211", "O -1.2188 -1.6559 2.6700", "O 4.5306 -1.6559 0.3241"], "static_permittivity_in_r2SCAN_xx_yy_zz": [12.6, 12.6, 11.9], "supercells": {"small": {"atoms": 96, "nearest_image_Å": 11.1}, "main": {"atoms": 180, "nearest_image_Å": 13.8, "matrix": [[-3, -2, -2], [2, 0, -1], [0, -1, 2]], "k_point": [0.23, -0.23, -0.25]}, "large": {"atoms": 360, "nearest_image_Å": 16}}}, "notes_on_the_results": {"notes_with_values_in_HSE06_unless_they_name_another_method": ["In HSE06 the host traps an electron by itself, 0.09 eV from the band's edge, so a further one that a defect holds no more than 0.05 eV deeper isn't counted."]}, "run_times": ["search of many r²SCAN relaxations, four at a time, in the small cell, 6 runs (96 atoms): 226 to 1,774 s each on 16 vCPUs (AMD EPYC).", "r²SCAN relaxation, in the main cell, 21 runs: 53 to 302 s each on 8 vCPUs (AMD EPYC).", "HSE06 band edges, in the primitive cell (12 atoms): 13 s on 32 vCPUs (AMD EPYC).", "r²SCAN band edges, in the primitive cell, 2 runs (12 atoms): 6 to 14 s each on 32 vCPUs (AMD EPYC).", "HSE06 relaxation, in the main cell, 26 runs: 6 to 48 s each on one H100.", "r²SCAN relaxation, in the large cell, 5 runs: 5 to 11 s each on one H100.", "PBE0 relaxation, in the main cell, 6 runs: 6 to 19 s each on one H100.", "PBE0 band edges, in the primitive cell (12 atoms): 22 s on 32 vCPUs (AMD EPYC)."]}